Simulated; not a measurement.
{"formula": "Al(OH)3", "space_group": "P2_12_12_1", "property": "lattice thermal conductivity", "of": {"temperature_K": 300}, "method": {"name": "the phonons' Boltzmann equation with three-phonon, four-phonon and isotope scattering, and wave-like tunnelling between branches, on forces from r²SCAN", "program": "The DFT code, and phono3py 4.13, with our own scripts for the force constants, the four-phonon rates and the isotopes' scattering", "known_error": "In our test of r²SCAN near 300 K on 44 crystals that are bonded in three dimensions, it lay typically 13% above single crystals' measured values and 50% above polycrystals', and one in ten was off by a factor of 2. None of those was a metal or a magnet, or held hydrogen. Our first tests had four-phonon rates from the quartic constants alone. With this record's method, on r²SCAN's or r²SCAN+rVV10's forces from the DFT code, 68 crystals' conductivities near 300 K lay a median of 12% above their measured values, and missed them by a factor of 1.3 on average. Most of those have no molecular ion."}, "notes": ["The conductivity is a mean over directions, for the perfect lattice as it is at 0 K, whether or not that survives to this temperature.", "The force constants were fitted to the forces in 70 randomly displaced supercells, with Born charges found by perturbation theory with r²SCAN.", "The strongest bonds set the cubic forces' share, which says little of a loosely held atom.", "The carriers' medians are weighted by the heat that each mode carries, and that of the free path needn't be the product of the other two. These medians follow whichever modes still carry the heat, so more scattering can raise them.", "Branches are counted from the lowest at each wavevector.", "The phonons' mesh has 245 wavevectors, and a listed mode's share of the heat is that of all its equivalent wavevectors together. The modes nearest Γ also stand for the longer waves that the mesh misses, so their shares, and those of the lowest frequencies, depend on the mesh.", "Tunnelling between branches is in the conductivity, and is left out of the shares of the heat and of the medians.", "The crystal is taken as perfectly ordered, and any mixing of its elements on one kind of site, as in a solid solution, would usually lower the conductivity, and greatly if their masses differ widely.", "Hydrogen's zero-point motion is large, and its effect on the force constants is left out. In our test, r²SCAN gave LiH 1.5 times its measured conductivity, and NaH 3 times a pressed pellet's.", "An element's sites are numbered in the order in which the structure lists them.", "Wavevectors q are in the reciprocal axes of the conventional cell.", "The remaining notes are on the crystal's structure and ground state.", "The gap in r²SCAN is typically 20 to 30% too narrow, by our tests."], "structure": {"cell": {"a": 5.055, "b": 5.12, "c": 7.238}, "sites": [["Al", "4a", 0.2477, -0.0002, 0.4995], ["O", "4a", 0.07, 0.3163, 0.4373], ["O", "4a", 0.0826, 0.3194, 0.0569], ["O", "4a", 0.1352, 0.0357, 0.75], ["H", "4a", 0.0362, 0.1987, 0.7531], ["H", "4a", 0.0779, 0.3294, 0.3017], ["H", "4a", 0.2112, 0.4556, 0.0222]], "relaxed_in": "r²SCAN", "starting_structure": "a calculated one from the Materials Project"}, "values": {"conductivity_W_per_m_K": 17, "conductivity_by_axis_W_per_m_K": {"a": 16, "b": 17, "c": 18}, "isotopically_pure_conductivity_W_per_m_K": 17, "conductivity_in_100_nm_grains_W_per_m_K": 10, "conductivity_by_axis_within_one_100_nm_grain_W_per_m_K": {"a": 9.8, "b": 10, "c": 11}, "frequency_below_which_heat_is_carried_in_100_nm_grains_cm-1": {"50%": 149, "90%": 295}, "percent_of_heat_by_the_lowest_three_branches_in_100_nm_grains": 68, "lattice_thermal_diffusivity_mm2_per_s": 5.7, "isochoric_heat_capacity_MJ_per_m3_K": 2.94, "heat_carriers": {"median_free_path_nm": null, "median_speed_km_per_s": 5.1, "median_lifetime_ps": null, "percent_of_heat_capacity_that_carries_half_the_heat": null}, "frequency_below_which_heat_is_carried_cm-1": {"50%": 117, "90%": 247}, "percent_of_heat_by_frequency_cm-1": {"0 to 50": 8, "50 to 100": 30, "100 to 150": 27, "150 to 200": 20, "200 to 250": 4, "250 to 300": 4, "300 to 350": 2, "over 350": 4}, "percent_of_heat_by_branch": {"1": 36, "2": 21, "3": 21, "4": 4, "5": 4, "6": 0, "7 to 84": 13}, "modes_that_carry_the_most_heat": [{"branch": 1, "at": "q = (0, 1/7, 0)", "equivalent_wavevectors": 2, "frequency_cm-1": 48, "speed_km_per_s": 5.2, "lifetime_ps": null, "percent_of_heat": null}, {"branch": 1, "at": "q = (0, 0, 1/5)", "equivalent_wavevectors": 2, "frequency_cm-1": 48, "speed_km_per_s": 5.1, "lifetime_ps": null, "percent_of_heat": null}, {"branch": 1, "at": "q = (1/7, 1/7, 1/5)", "equivalent_wavevectors": 8, "frequency_cm-1": 86, "speed_km_per_s": 5.2, "lifetime_ps": null, "percent_of_heat": null}, {"branch": 1, "at": "q = (1/7, 1/7, 0)", "equivalent_wavevectors": 4, "frequency_cm-1": 69, "speed_km_per_s": 5.0, "lifetime_ps": null, "percent_of_heat": null}, {"branch": 1, "at": "q = (1/7, 0, 0)", "equivalent_wavevectors": 2, "frequency_cm-1": 51, "speed_km_per_s": 5.4, "lifetime_ps": null, "percent_of_heat": null}, {"branch": 2, "at": "q = (0, 0, 1/5)", "equivalent_wavevectors": 2, "frequency_cm-1": 50, "speed_km_per_s": 5.4, "lifetime_ps": null, "percent_of_heat": null}, {"branch": 3, "at": "q = (0, 1/7, 1/5)", "equivalent_wavevectors": 4, "frequency_cm-1": 113, "speed_km_per_s": 8.3, "lifetime_ps": null, "percent_of_heat": null}, {"branch": 2, "at": "q = (1/7, 1/7, 0)", "equivalent_wavevectors": 4, "frequency_cm-1": 70, "speed_km_per_s": 5.1, "lifetime_ps": null, "percent_of_heat": null}], "heat_capacity_weighted_anharmonic_linewidth_percent_of_frequency": 1.2, "cubic_forces_at_classical_thermal_displacements_percent_of_harmonic": 15, "four_phonon_percent_of_heat_carrying_phonons_scattering": 5, "tunnelling_percent_of_conductivity": 3}, "measured": ["Measured on Al(OH)3 (gibbsite, P21/c): thermal conductivity 2.6 W/(m K) (polycrystal, 298 K)."], "ground_state": {"method": "r²SCAN", "program": "dft", "energy_above_hull_meV_per_atom": 0, "magnetic_order": "none"}, "notes_on_the_results": {"notes": ["The isotopes' scattering is by Tamura's formula, with each atom's density of modes from our own sum over 11,904 wavevectors, in place of phono3py's widths.", "The four-phonon rates are our own sum of the golden rule. Beside the quartic constants, their amplitude has the cubic ones in second order, which cancel much of the quartic term where stiff bonds swing.", "Resonances, which the three-phonon rates already count, are subtracted from the four-phonon ones, and a rate that then falls below zero is set to zero.", "In a piezoelectric crystal single modes' lifetimes are sensitive to the dynamical quadrupoles, which are left out. So the listed modes have no lifetimes or shares of the heat, and only the speed is given for the carriers.", "The conductivity would be 5% higher without four-phonon scattering, and unchanged in the relaxation-time approximation.", "Our own correction for the longest sound waves, which phono3py's mesh samples poorly, gives 17% of the conductivity.", "The grains' walls are taken to scatter every phonon. The conductivity in grains includes 0.55 W/(m K) of tunnelling, which was calculated again with the walls' scattering added to the modes' widths. The values by axis within one grain include tunnelling.", "Tunnelling isn't calculated again for the mean values without four-phonon scattering and with one isotope of each element, but is held at 0.55 W/(m K).", "By the fitted force constants, the lowest optical mode at Γ is 167 cm⁻¹, moving the atoms mostly along b, with 57% of its kinetic energy on O (29% on O1 and 27% on O2) and 41% on Al; and the lowest mode of the waves that double the cell, at q = (0, 0, 1/2), is 113 cm⁻¹, moving the atoms mostly along b, with 61% of its kinetic energy on O (23% on O1 and 22% on O2) and 36% on Al. A mode can be low because its atoms are heavy, so these shares needn't show which atom is held most loosely.", "A separate calculation of its harmonic spectrum, by frozen waves, found no imaginary mode at its own wavevectors."]}, "run_times": {"this_property": ["Drawing of randomly displaced supercells: 4 s on 4 vCPUs (AMD EPYC).", "r²SCAN single point, 74 runs: from 6 s (84 atoms, 6 k-points) to 17 s (140 atoms, 2×2×2 k-mesh) on 16 vCPUs (AMD EPYC), summing to 13 min.", "r²SCAN DFPT permittivity and Born charges with their ground state (28 atoms, 72 k-points, further k-points of its own for the field's response): 10 s on 16 vCPUs (AMD EPYC).", "phono3py and our own script, phonon Boltzmann transport with three-phonon scattering and randomly sampled four-phonon processes, after a fit of force constants to given forces (28 atoms, 245 three-phonon q-points): 25 min on 16 vCPUs (AMD EPYC).", "Together these used 10 vCPU-hours."]}}